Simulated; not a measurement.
{"formula": "Cs6H4S", "space_group": "Cmcm", "property": "relaxed structure and formation energy", "method": {"name": "r²SCAN+rVV10", "program": "dft"}, "notes": ["A learned potential took the relaxation's first steps, and DFT finished it. No distortion of lower symmetry was looked for, except any that an order of spins or orbitals brings, so the crystal may be unstable against one.", "The hull is built from a list of measured and predicted phases of these elements, in the same method. Most of those were relaxed by a learned potential and then loosely by DFT, which in a few left the potential's cell as it was.", "The formation energy leaves out zero-point energy, which matters with so much hydrogen.", "A label such as Cs1 counts that element's sites, in the structure's order.", "The formation energy is relative to bcc Cs, H₂ molecules and orthorhombic S₈.", "Our list of phases has no other structure of this formula, so none was compared.", "The gap in r²SCAN+rVV10 is typically 20 to 30% too narrow, by our tests."], "values": {"formation_energy_eV_per_atom": -0.544, "energy_above_hull_meV_per_atom": 24, "cohesive_energy_eV_per_atom": 2.1, "band_gap_eV": 2.72, "gap_is_direct": true, "least_direct_gap_eV": 2.72, "density_g_per_cm3": 3.74, "volume_Å3_per_atom": 33.62, "magnetic_order": "none", "dimensions_of_bonding": 3, "is_polar": false, "nearest_neighbours_Å": {"Cs–H": 3.01, "Cs–S": 3.33}, "neighbours": {"Cs1": "6 H (2 at 3.07 and 4 at 3.18 Å) [CsH₆ octahedron, angles 87 to 93°]", "Cs2": "2 H at 3.02 Å (136° apart) and 2 S at 3.33 Å (S–Cs–S 88°) [CsH₂S₂, with angles of 88, 105 and 136°]", "Cs3": "5 H (2 at 3.14, 1 at 3.15 and 2 at 3.17 Å) and 1 S at 3.87 Å [CsH₅S octahedron, angles 85 to 96°]", "Cs4": "3 H (1 at 3.01 and 2 at 3.20 Å) and 2 S at 3.45 Å (S–Cs–S 84°) [CsH₃S₂ square pyramid]", "H1 and H2": "6 Cs at 3.01 to 3.20 Å", "S": "8 Cs (2 at 3.33, 4 at 3.45 and 2 at 3.87 Å)"}, "shortest_distances_of_other_pairs_Å": {"Cs–Cs": 3.97}, "lowest_mixture_of_other_formulas": [{"formula": "CsH", "space_group": "Pm-3m", "share_of_atoms": 0.727, "formation_energy_eV_per_atom": -0.3, "structure_is_from": "the Materials Project"}, {"formula": "Cs2S", "space_group": "Pnma", "share_of_atoms": 0.273, "formation_energy_eV_per_atom": -1.279, "structure_is_from": "the Materials Project"}], "energy_above_that_mixture_meV_per_atom": 24}, "structure": {"cell": {"a": 4.624, "b": 14.401, "c": 22.215}, "sites": [["Cs", "4a", 0, 0, 0], ["Cs", "4c", 0, 0.1723, 0.25], ["Cs", "8f", 0, 0.2674, 0.5897], ["Cs", "8f", 0, 0.4512, 0.1606], ["H", "8f", 0, 0.0945, 0.1239], ["H", "8f", 0, 0.361, 0.0386], ["S", "4c", 0, 0.8384, 0.25]], "relaxed_in": "r²SCAN+rVV10", "before_relaxation": {"source": "a calculated one from the Alexandria database", "space_group": "Cmcm", "cell": {"a": 4.643, "b": 15.084, "c": 22.763}, "sites": [["Cs", "4a", 0, 0, 0], ["Cs", "4c", 0, 0.1796, 0.25], ["Cs", "8f", 0, 0.2714, 0.5866], ["Cs", "8f", 0, 0.4489, 0.1614], ["H", "8f", 0, 0.0957, 0.124], ["H", "8f", 0, 0.3619, 0.04], ["S", "4c", 0, 0.8389, 0.25]]}}, "notes_on_the_results": {"notes": ["The CsH in the mixture lies 7 meV per atom below a measured form, which is in space group Fm-3m (COD 9008622).", "No moments survive from a start with parallel spins.", "The band gap is direct, at the zone-boundary point k = (0, 1, 0). Here k is in the reciprocal axes of the conventional cell."], "on_the_method": {"known_error": "On compounds with a large volume per atom in our tests, it missed measured formation enthalpies by 0.06 eV per atom and volumes by 1.7% on average. Its competing phases and elements may have used any of our builds. Put on one zero, their energies agreed within 0.13 meV per atom in nine of ten, but about one magnetic run in fifty ended in another state."}}, "run_times": {"relaxation_and_ground_state": ["The learned potential PET-MAD, first guess at the structure, which DFT may not use (22 atoms): 16 s on 4 vCPUs (AMD EPYC).", "r²SCAN+rVV10 single point, 2 runs (22 atoms): 8 s (15 k-points, spin-polarised) and 10 s (54 k-points) on 16 vCPUs (AMD EPYC).", "r²SCAN+rVV10 relaxation (22 atoms, 15 k-points, 7 steps): 14 s on 16 vCPUs (AMD EPYC).", "r²SCAN+rVV10 single point with band energies, 2 runs (22 atoms, 15 k-points): 5 s (bands at 10 k-points) and 11 s (bands at 44 k-points) on 16 vCPUs (AMD EPYC).", "Together these used 14 vCPU-minutes."]}}